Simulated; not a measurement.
{"material": "amorphous SiO₂", "defect": "Co in place of Si", "method": "These results are calculated by density functional theory, in the hybrid HSE06 unless a key names another functional. The film is modelled by 6 periodic cells, with no surface, which were chosen from 12 for a low energy, a wide gap and few dangling bonds. First the learned potential PET-MAD-S 1.6 quenched them from the melt at about 80 K/ps, with springs to keep hot anions from pairing. r²SCAN then aged each by keeping whichever of over 100 local disturbances lowered it, and r²SCAN+rVV10 relaxed it to zero stress. Plain r²SCAN then relaxed its atoms once more. Each site is a random Si atom of a cell. The film only relaxes about the defect, and isn't melted or annealed with it, so an impurity that was there during growth may be bonded otherwise. Our plane-wave PAW DFT code relaxed each charge at fixed volume and spin, first in r²SCAN (500 eV) from distorted starts and from the neighbouring charges' structures, and then in HSE06 (450 eV) from the best of those, at the k-point (¼, ¼, ¼), with Γ too for the band edges. Spin–orbit coupling and zero-point motion are left out. Charged cells have Kumagai and Oba's correction, and vertical levels that of Gake et al., both in our own code, with the film's dielectric constants from perturbation theory in r²SCAN, at Γ in one to three of its cells.", "known_error": "In our tests, mostly on vacancies, H and main-group guests in oxides and nitrides, a site's thermodynamic level in HSE06 moved by 0.05 eV in VASP at the same structures (root mean square), by 0.2 in a cell four times as large, and by 0.2 with 60% more starts, which moved a mean of six sites by 0.1. Most hardly moved, and a few by 1 eV or more. Those starts moved HSE06's vertical levels by 0.4 eV, and formation energies in both HSE06 and r²SCAN by 0.2, apart from two sites in Si₃N₄. Where we compared them, HSE06's gaps of such cells lay from about 1.5 eV under measured ones (SiO₂ and AlN) to about 1 over (Nb₂O₅), so whether a level near an edge is in a real film's gap isn't settled.", "check_against_measurements": "In HSE06, eleven vertical levels in amorphous oxides were 0.9 eV from measured absorption, photoemission and detrapping energies (root mean square), which misses our bar of 0.6, though an absorption also has the attraction that these leave out. The error in a change was 1.2 eV, against 2.1 for predicting none. HSE06's thermodynamic levels in two silicate glasses failed against redox potentials in melts: under 80% of pairs were in order, and changes were worse than predicting none. A melt compensates each charge and these cells don't, and the errors follow the defect's charge, by about 1 eV for each unit.", "warnings": ["Some of these results are doubtful; see the notes after them."], "definitions": "A level is the Fermi level at which two relaxed charges are equal in energy, whatever barrier lies between them. A vertical level keeps the atoms of its first charge, and has no attraction between electron and hole. Each method's edges are its own highest filled and lowest empty levels of the same cell with nothing added. They can be tail states, and they and the film's own traps can lie on the miscoordinated atoms that a fast quench leaves. U is the level at which a charge gains an electron less that at which it loses one. It is given only at sites where every carrier is on or beside the defect, and the spin on the Co changes in both steps with no bond between anions made or broken, so its mean needn't be the difference of the mean levels. A carrier counts as spread if under about half of it lies in a sphere of 15 atoms' volume. So small a cell can't hold a shallow, hydrogen-like state. A state with no unpaired electron is spin-restricted. Each method has its own state of each charge, which is the lowest that it found, except that one with a spread carrier has to be 0.7 eV lower to count, and one with a carrier trapped elsewhere 0.5 eV. Charges that weren't tried can be lower, as the film itself can trap further carriers. A bond is any contact within 0.45 Å of the covalent radii's sum that no third atom bridges at over 80°. Formation energies have the Fermi level at the method's own valence edge, and exchange atoms with fcc Co and Si. They leave out what the glass itself gained, where undoing the defect shows a gain. If the Co held all the change, its formal valence would be the charge plus 4. An atom's spin or share is that in its Voronoi cell.", "charges_tried": ["+1", "0", "−1", "−2"], "charges_left_out_as_too_large_for_the_cell": ["−3"], "site": "5 of 6", "place_angstrom": [7.87, 10.96, 6.2], "bonds_of_the_Si_that_was_there_in_r2scan": "O at 1.60, O at 1.61, O at 1.61, O at 1.62 Å", "the_host_cells_atoms_by_number_of_bonds_in_r2scan": {"O": {"2": 72}, "Si": {"4": 36}}, "structure_before_relaxing_made_from_the_r2scan_host": {"lattice_angstrom": [[11.877, -0.06, -0.297], [-0.068, 11.385, -0.465], [-0.317, -0.476, 11.243]], "positions_angstrom": {"O1": [5.76, 6.25, 10.24], "O2": [6.48, -0.36, 7.38], "O3": [9.84, 4.15, 0.96], "O4": [4.8, 6.81, 7.69], "O5": [5.25, 3.54, -0.12], "O6": [11.4, 9.49, 7.95], "O7": [1.22, 1.02, 10.57], "O8": [0.94, 4.47, 8.99], "O9": [3.06, 2.71, 9.34], "O10": [4.76, 6.53, 3.7], "O11": [6.75, 5.13, 1.15], "O12": [8.39, 1.08, 6.36], "O13": [3.46, 5.29, 9.33], "O14": [11.2, 0.19, 5.59], "O15": [4.84, 10.05, 8.8], "O16": [8.43, 9.53, -0.23], "O17": [0.31, 7.93, 6.27], "O18": [10.52, 5.15, 7.31], "O19": [1.69, 4.62, 3.09], "O20": [1.73, 10.85, 5.32], "O21": [11.64, 9.66, 3.37], "O22": [7.74, 4.56, 10.16], "O23": [7.79, 10.16, 4.8], "O24": [3.38, 1.71, 6.04], "O25": [1.14, 8.69, 1.66], "O26": [3.09, -0.08, 7.99], "O27": [7.16, 10.96, 9.42], "O28": [11.54, 10.78, 1.01], "O29": [11.13, 3.67, 3.34], "O30": [5.88, 9.14, 3.41], "O31": [1.48, 3.14, 5.09], "O32": [8.21, 7.13, 0.59], "O33": [2.55, 6.49, 1.58], "O34": [5.38, 1.32, 9.15], "O35": [4.0, 4.14, 4.92], "O36": [0.9, 0.68, 3.74], "O37": [10.39, 8.42, 1.27], "O38": [9.08, 2.22, 2.79], "O39": [0.43, 2.06, 1.6], "O40": [10.5, 5.2, 9.89], "O41": [5.85, 4.47, 8.34], "O42": [8.43, 3.48, 5.41], "O43": [0.14, 6.98, 8.76], "O44": [8.76, 6.06, 5.4], "O45": [2.18, 11.55, 1.0], "O46": [9.72, 10.61, 9.69], "O47": [0.37, 5.49, 5.24], "O48": [2.37, 10.06, 9.78], "O49": [11.27, 2.87, 10.47], "O50": [2.61, 6.65, 6.09], "O51": [4.87, 4.12, 2.52], "O52": [2.78, 4.05, 7.15], "O53": [8.74, 4.79, 3.16], "O54": [9.83, 7.63, 7.18], "O55": [2.08, 3.88, 0.6], "O56": [8.58, 0.67, 0.89], "O57": [3.46, 8.61, 2.96], "O58": [8.94, 10.24, 7.17], "O59": [8.21, 9.15, 2.38], "O60": [2.93, 8.65, 7.65], "O61": [7.23, 0.16, 3.11], "O62": [4.5, 8.36, 5.51], "O63": [6.49, 4.88, 4.53], "O64": [12.04, 5.45, 0.88], "O65": [10.86, 0.6, 8.24], "O66": [10.53, 2.55, 6.63], "O67": [8.22, 3.13, 7.99], "O68": [8.02, 5.79, 7.86], "O69": [1.38, 7.4, 3.87], "O70": [1.12, 1.52, 7.31], "O71": [4.06, 1.26, -0.15], "O72": [6.72, 2.42, 1.75], "Si73": [2.38, 0.64, 6.76], "Si74": [1.17, 6.89, 5.38], "Si75": [8.08, 4.83, 4.62], "Si76": [5.0, 4.93, 3.92], "Si77": [8.91, 2.57, 6.63], "Si78": [0.38, 11.02, 4.43], "Si79": [1.68, 5.13, 1.58], "Si80": [2.34, -0.01, 11.17], "Si81": [4.96, 5.73, 8.9], "Si82": [11.41, 1.22, 6.86], "Si83": [0.97, 2.71, 0.21], "Si84": [2.16, 7.78, 2.51], "Si85": [0.64, 4.23, 4.26], "Si86": [2.52, 4.12, 8.73], "Si87": [3.27, 9.99, 8.44], "Si88": [7.87, 1.35, 2.16], "Si89": [11.62, 9.34, 1.76], "Si90": [11.41, 7.98, 7.39], "Si91": [5.91, 3.77, 1.33], "Si92": [10.19, 10.55, 8.15], "Si93": [8.62, 11.03, -0.79], "Si94": [7.47, 4.44, 8.57], "Si95": [5.99, -0.18, 8.91], "Si96": [4.7, 8.15, 3.91], "Si97": [9.28, 6.15, 6.92], "Si98": [3.75, 7.59, 6.74], "Si99": [-0.37, 5.43, 8.9], "Si100": [9.73, 3.69, 2.53], "Si101": [0.83, 0.6, 2.14], "Si102": [4.27, 1.99, 10.14], "Si103": [7.25, 6.03, -0.09], "Si104": [8.8, 8.56, 1.0], "Si105": [10.65, 4.21, 11.17], "Si106": [7.23, 10.04, 3.3], "Si107": [2.95, 3.27, 5.77], "Co108": [7.87, 10.96, 6.2]}}, "gap_in_hse06_ev": 7.45, "gap_in_r2scan_ev": 6.3, "levels": [{"charges": "+1/0", "above_valence_edge_in_hse06_ev": 0.14, "below_conduction_edge_in_hse06_ev": 7.31, "above_valence_edge_in_r2scan_ev": -0.18, "notes_on_hse06": ["Here the spin changes on the atoms beside the Co, and hardly on the Co itself."]}, {"charges": "0/−1", "above_valence_edge_in_hse06_ev": 2.87, "below_conduction_edge_in_hse06_ev": 4.58, "above_valence_edge_in_r2scan_ev": 2.69}, {"charges": "−1/−2", "above_valence_edge_in_hse06_ev": 5.93, "below_conduction_edge_in_hse06_ev": 1.52, "above_valence_edge_in_r2scan_ev": 5.39}], "vertical_levels": [{"from_charge": "+1", "to_charge": "0", "above_valence_edge_in_hse06_ev": 1.31, "below_conduction_edge_in_hse06_ev": 6.14}, {"from_charge": "0", "to_charge": "−1", "above_valence_edge_in_hse06_ev": 3.91, "below_conduction_edge_in_hse06_ev": 3.54}, {"from_charge": "−1", "to_charge": "0", "above_valence_edge_in_hse06_ev": 1.86, "below_conduction_edge_in_hse06_ev": 5.59}, {"from_charge": "−1", "to_charge": "−2", "above_valence_edge_in_hse06_ev": 7.04, "below_conduction_edge_in_hse06_ev": 0.41}, {"from_charge": "−2", "to_charge": "−1", "above_valence_edge_in_hse06_ev": 4.78, "below_conduction_edge_in_hse06_ev": 2.67}], "u_by_charge_in_hse06_ev": {"−1": 3.06}, "states_in_hse06": [{"charge": "+1", "unpaired_electrons": 4, "carriers": "on or beside the defect", "lowest_of_the_charges_tried_at_fermi_levels": "below 0.14 eV", "formation_energy_in_r2scan_ev": 7.61, "correction_included_in_hse06_ev": 0.48, "bonds_of_the_added_Co": "O at 1.72, O at 1.73, O at 1.74, O at 1.89 Å", "atoms_with_most_spin": [{"atom": "Co108", "spin": 3.25}, {"atom": "O23", "spin": -0.63, "from_the_added_atom_angstrom": 1.9, "bonds": "Si at 1.68, Co at 1.89 Å"}, {"atom": "O58", "spin": 0.51, "from_the_added_atom_angstrom": 1.7, "bonds": "Si at 1.66, Co at 1.73 Å"}, {"atom": "O12", "spin": 0.47, "from_the_added_atom_angstrom": 1.7, "bonds": "Si at 1.64, Co at 1.72 Å"}], "other_minima": [{"uncorrected_energy_over_this_in_hse06_ev": 0.06, "unpaired_electrons": 4}, {"uncorrected_energy_over_this_in_hse06_ev": 0.48, "unpaired_electrons": 2}, {"uncorrected_energy_over_this_in_hse06_ev": 0.58, "unpaired_electrons": 2}], "unpaired_electrons_tried_in_either_method": [0, 2, 4], "starts": {"HSE06": 6, "r²SCAN": 17}, "largest_force_ev_per_angstrom": 0.032, "relaxed_positions_of_atoms_that_moved_over_0.15_angstrom": {"O2": [6.34, -0.31, 7.41], "O16": [8.52, 9.47, -0.45], "O23": [7.82, 9.87, 4.61], "O32": [8.3, 7.06, 0.42], "O59": [7.95, 9.12, 2.05], "Si104": [8.8, 8.52, 0.81], "Si106": [7.16, 10.03, 3.07]}}, {"charge": "0", "unpaired_electrons": 5, "carriers": "on or beside the defect", "lowest_of_the_charges_tried_at_fermi_levels": "above 0.14 eV and below 2.87 eV", "formation_energy_in_r2scan_ev": 7.43, "bonds_of_the_added_Co": "O at 1.74, O at 1.75, O at 1.75, O at 1.77 Å", "atoms_with_most_spin": [{"atom": "Co108", "spin": 3.38}, {"atom": "O58", "spin": 0.39, "from_the_added_atom_angstrom": 1.7, "bonds": "Si at 1.63, Co at 1.75 Å"}, {"atom": "O12", "spin": 0.36, "from_the_added_atom_angstrom": 1.7, "bonds": "Si at 1.60, Co at 1.74 Å"}, {"atom": "O2", "spin": 0.35, "from_the_added_atom_angstrom": 1.8, "bonds": "Si at 1.62, Co at 1.77 Å"}], "unpaired_electrons_tried_in_either_method": [1, 3, 5], "starts": {"HSE06": 1, "r²SCAN": 11}, "largest_force_ev_per_angstrom": 0.024, "relaxed_positions_of_atoms_that_moved_over_0.15_angstrom": {"O16": [8.49, 9.51, -0.41], "O23": [7.88, 10.0, 4.63], "O32": [8.26, 7.1, 0.45], "O59": [8.01, 9.15, 2.14]}}, {"charge": "−1", "unpaired_electrons": 4, "carriers": "on or beside the defect", "lowest_of_the_charges_tried_at_fermi_levels": "above 2.87 eV and below 5.93 eV", "formation_energy_in_r2scan_ev": 10.12, "correction_included_in_hse06_ev": 0.4, "bonds_of_the_added_Co": "O at 1.81, O at 1.82, O at 1.82, O at 1.82 Å", "atoms_with_most_spin": [{"atom": "Co108", "spin": 3.22}, {"atom": "O2", "spin": 0.18, "from_the_added_atom_angstrom": 1.8, "bonds": "Si at 1.58, Co at 1.82 Å"}, {"atom": "O23", "spin": 0.18, "from_the_added_atom_angstrom": 1.8, "bonds": "Si at 1.58, Co at 1.81 Å"}, {"atom": "O58", "spin": 0.17, "from_the_added_atom_angstrom": 1.8, "bonds": "Si at 1.58, Co at 1.82 Å"}], "unpaired_electrons_tried_in_either_method": [0, 2, 4], "starts": {"HSE06": 1, "r²SCAN": 16}, "largest_force_ev_per_angstrom": 0.015, "relaxed_positions_of_atoms_that_moved_over_0.15_angstrom": {"O6": [11.45, 9.44, 8.1], "O12": [8.32, 1.14, 6.06], "O16": [8.54, 9.51, -0.48], "O23": [8.07, 9.94, 4.49], "O32": [8.32, 7.08, 0.35], "O42": [8.56, 3.63, 5.42], "O46": [9.8, 10.79, 9.75], "O58": [8.99, 10.12, 7.32], "O59": [7.86, 9.1, 1.99], "Si104": [8.75, 8.56, 0.79], "Co108": [7.87, 10.81, 6.07]}}, {"charge": "−2", "unpaired_electrons": 3, "carriers": "on or beside the defect", "lowest_of_the_charges_tried_at_fermi_levels": "above 5.93 eV", "formation_energy_in_r2scan_ev": 15.51, "correction_included_in_hse06_ev": 1.7, "bonds_of_the_added_Co": "O at 1.91, O at 1.92, O at 1.94, O at 1.95 Å", "atoms_with_most_spin": [{"atom": "Co108", "spin": 2.74}], "unpaired_electrons_tried_in_either_method": [1, 3], "starts": {"HSE06": 1, "r²SCAN": 14}, "largest_force_ev_per_angstrom": 0.026, "relaxed_positions_of_atoms_that_moved_over_0.15_angstrom": {"O2": [6.25, -0.36, 7.32], "O6": [11.49, 9.38, 8.21], "O12": [8.33, 1.15, 5.89], "O15": [4.86, 10.15, 8.95], "O16": [8.62, 9.51, -0.58], "O22": [7.68, 4.41, 10.02], "O23": [8.15, 9.78, 4.3], "O25": [0.98, 8.62, 1.69], "O27": [7.21, 11.1, 9.36], "O30": [5.74, 9.23, 3.39], "O32": [8.36, 7.07, 0.24], "O37": [10.2, 8.55, 1.38], "O42": [8.64, 3.7, 5.45], "O44": [8.83, 6.22, 5.37], "O46": [9.85, 10.87, 9.76], "O54": [9.83, 7.55, 7.38], "O58": [9.1, 10.13, 7.32], "O59": [7.65, 9.09, 1.78], "O65": [11.15, 0.49, 8.26], "O67": [8.11, 2.98, 7.86], "O68": [8.01, 5.65, 7.75], "Si77": [8.86, 2.47, 6.48], "Si93": [8.69, 11.1, -0.91], "Si94": [7.42, 4.3, 8.43], "Si103": [7.3, 5.97, -0.25], "Si104": [8.7, 8.58, 0.72], "Si106": [7.2, 9.95, 3.09], "Co108": [7.88, 10.74, 5.96]}}], "notes_on_the_results": {"warnings": ["HSE06 often shares a hole between two O in silica, as at five of our six sites of Al there, where spin resonance finds it on one."]}}